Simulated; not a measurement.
{"formula": "La2RhCu3", "space_group": "Pmm2", "property": "Bader charges", "method": {"name": "r²SCAN, with Bader's analysis of the density", "program": "our DFT code", "known_error": "In our tests on over 100 crystals, our DFT code's and VASP's mean charges of an element differed by 0.01 e in the median, and by about 0.3 e at most, in perchlorates, where our DFT code's match a calculation with all the electrons."}, "notes": ["Sites are numbered by element in the order of the structure's list, and are given only where an element's atoms differ by 0.05 e or more.", "A Bader charge is not an oxidation state: in a salt it's usually smaller, and in an alloy it also counts how the atoms share the space.", "Our own script averages the atoms' charges, and gives any maximum of the density on a bond between two like atoms of a non-metal or metalloid to those atoms.", "Electrons between the atoms, as in an electride, count as an atom's unless the density has a maximum there."], "values": {"mean_charges_e": {"La": 1.48, "Rh": -1.19, "Cu": -0.59}, "charges_of_unlike_sites_e": {"Cu1": -0.56, "Cu2": -0.56, "Cu3": -0.64}, "mean_basin_volumes_Å3": {"La": 22.3, "Rh": 23.6, "Cu": 19.0}}, "structure": {"cell": {"a": 3.954, "b": 4.25, "c": 7.456}, "sites": [["La", "1a", 0, 0, 0], ["La", "1b", 0, 0.5, 0.4721], ["Rh", "1c", 0.5, 0, 0.323], ["Cu", "1c", 0.5, 0, 0.6595], ["Cu", "1d", 0.5, 0.5, 0.1426], ["Cu", "1d", 0.5, 0.5, 0.8178]], "relaxed_in": "r²SCAN", "starting_structure": "a calculated one from the Alexandria database"}, "ground_state": {"method": "r²SCAN", "program": "our DFT code", "energy_above_hull_meV_per_atom": 41, "magnetic_order": "none"}, "run_times": {"this_property": ["Our DFT code, r²SCAN single point with Bader charges (6 atoms, 720 k-points): 72 s on 4 vCPUs (AMD EPYC)."]}}